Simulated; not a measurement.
{"property": "adsorption energy", "adsorbate": "HO2", "adsorbate_name": "hydroperoxyl radical", "adsorbate_formula": "HO2", "surface": "α-cristobalite SiO₂(101) with 4.9 single silanols per nm²", "series": ["Adsorption of HO2 on the metals, nitrides and oxides that meet in selective deposition, changing the surface"], "definition": "The energy of the slab with one adsorbate, less those of the relaxed clean slab and the free adsorbate, so that a negative one means binding. It has no zero-point, thermal or spin–orbit term.", "method": "Plane-wave PAW DFT, with a dipole correction and Gaussian smearing of 0.01 eV, extrapolated to none. r²SCAN+rVV10 relaxed the slabs at a cutoff of 570 eV with the Γ point. rev-vdW-DF2, RPBE-D3, HSE06-D3 and ωB97M-V are self-consistent single points on those structures, at 510 eV (570 for ωB97M-V). D3 is the dftd3 library's, with zero damping for RPBE and Becke–Johnson damping for HSE06. The free adsorbate is in a box, at Γ. The DFT code's cutoffs are the middle of a smooth edge, and its single points have its search for lower electronic states. Its runs with the adsorbate are spin-polarised, with the total moment held.", "slab": "The slab was cut from the bulk crystal, with two sheets of tetrahedra. Its lowest layers are held at the bulk's places, and their cut bonds are capped with H. Its top was annealed with the learned potential PET-MAD-S 1.6, and r²SCAN+rVV10 then chose among several forms. Its cell has 64 O, 32 Si and 16 H, and one adsorbate on one side, which is 0.61 per nm².", "search": "The learned potential PET-MAD with D3 proposed poses from 80 starts and 24 further moves. DFT took a few steps in 10 trials, and went on to relax 5. The search was for the whole molecule, and didn't look for its reactions, whose products may lie much lower. Starts were put in contact, so a barrier may lie between the gas and a structure here.", "known_errors": "Against 14 measured energies of small molecules on hydroxylated silica, r²SCAN+rVV10 failed our check. It missed them by 0.51 eV on average (95% of their mean), mostly binding too strongly, and changes between like cases by 0.30 eV (326%). The other methods' errors in the energies were 83% in rev-vdW-DF2, 78% in RPBE-D3, 101% in HSE06-D3 and 93% in ωB97M-V. All but one of those cases set a powder against the best site of a small patch of glass, which has deep hollows and strained Si. They leave out additions across a Si–O bond, by a rule made after the first results. On quartz, the one crystal, r²SCAN+rVV10's error was 5%. None of those adsorbates was a radical or a reactive fragment. In 76 adsorptions of molecules on silicon and, less often, its oxide and nitride, mostly weak ones, the mean differences from our values corrected to CCSD(T) were 8% (0.05 eV) for r²SCAN+rVV10, 10% for rev-vdW-DF2, 12% for ωB97M-V, 15% for RPBE-D3 and 17% for HSE06-D3. In 70 random cases, two searches that were at least as thorough as this one differed by over 0.05 eV in five (by up to 1.2 eV, or about 50%), and in a sixth only one of them found a minimum with the molecule whole. So a lower structure is missed in a few per cent or more. In 25 cases, 1.3 to 2 times the area moved the energy by 0.02 eV on average (1%), and 0.19 at most. In 27 cases on nine crystalline faces, a slab half as thick again moved it by 0.01 eV on average (1%) and 0.08 at most, but on rutile TiO₂(110) the thickness moved it by up to 0.3 eV (12%).", "adsorption_energy_eV": {"r²SCAN+rVV10": -0.76, "rev-vdW-DF2": -0.74, "RPBE-D3": -0.59, "HSE06-D3": -0.71, "ωB97M-V": -0.67}, "agreement": "The 5 functionals agree on the sign. They span 0.17 eV, or 22% of r²SCAN+rVV10's value.", "in_r²SCAN+rVV10": {"geometry": {"about": "A bond here is a distance within 0.4 Å of the sum of two covalent radii, or 0.3 Å with H.", "binding": "No atom of it is within bonding distance of the surface. It donates 1 hydrogen bond and accepts 2 hydrogen bonds.", "hydrogen_bonds_ang": [{"adsorbate O–H···O": 1.61}, {"surface O–H···O": 1.85}, {"surface O–H···O": 1.89}], "height_of_its_lowest_O_over_the_outermost_O_ang": 1.09, "its_most_changed_bonds_free_and_adsorbed_ang": {"O–H": [[0.976, 1.009]], "O–O": [[1.326, 1.318]]}, "largest_move_in_the_slab_but_for_H_ang": {"O": 0.42}, "shortest_distance_to_its_periodic_images_ang": 11.18}, "parts_of_the_energy_eV": {"straining_the_slab": 0.2, "straining_the_adsorbate": 0.03, "joining_the_two_in_those_shapes": -0.99}, "rVV10's_term_within_the_whole_eV": -0.1, "bader_charges_e": {"net_on_the_adsorbate's_atoms": -0.02, "at_its_closest_bonds_before_and_after": {"adsorbate H (which had bonds to 1 O)": [0.57, 0.64], "surface O (which had bonds to 1 H and 1 Si)": [-1.46, -1.45], "surface H (which had bonds to 1 O)": [0.62, 0.64], "adsorbate O (which had bonds to 1 O)": [-0.14, -0.24]}}, "dipole_of_the_free_adsorbate_debye": 2.19, "shift_of_the_vacuum_level_on_adsorption_eV": 0.04, "moments_muB": {"free_adsorbate": 1.0, "clean_slab": 0.0, "slab_with_the_adsorbate": 1.0, "of_which_on_the_adsorbate_by_hirshfeld": 0.98}, "vibrations": {"about": "Harmonic and unscaled. The slab is fixed. Modes against the surface are rough, and those under 100 cm⁻¹ aren't listed.", "free_per_cm": [3571, 1443, 1155], "adsorbed_per_cm": [2981, 1568, 1219, 818, 276, 191, 141, 104], "change_of_zero_point_energy_on_adsorption_eV": 0.07}, "other_relaxed_structures": [{"binding": "No atom of it is within bonding distance of the surface. It donates 1 hydrogen bond and accepts 1 hydrogen bond.", "energy_from_the_same_zero_eV": -0.61}, {"binding": "It is split into O2 (bonded to the surface's Si) and H2O (with OH from the slab, with no bond to the surface). Within the adsorbate 1 O–H bond opened. Within the slab 1 Si–O bond opened.", "energy_from_the_same_zero_eV": -0.28}], "structure": {"about": "In Å, from the slab's nearest atom, with z along the outward normal.", "cell_ang": [[12.857, 0.0, 0.0], [-2.052, 12.692, 0.0], [0.0, 0.0, 25.0]], "adsorbate": ["O -2.11 0.57 1.42", "O -2.12 1.89 1.39", "H -1.24 0.31 0.98"], "nearest_atoms_of_the_slab": ["O 0.00 0.00 0.00", "H -0.81 2.96 0.64", "H -3.61 2.80 0.67", "H 0.92 0.18 0.27", "O -3.92 3.33 -0.08", "O -0.16 3.63 0.39", "Si -0.23 -0.58 -1.53", "O -1.79 -0.93 -1.71", "O -3.16 1.23 -1.56", "Si -4.02 2.60 -1.53", "Si -3.26 -0.33 -1.98", "O -4.31 -1.14 -1.06", "O 0.28 0.52 -2.59"]}}, "orbital_levels_from_the_vacuum_eV": {"about": "A thin slab's edges differ from a thick crystal's, and may be those of either face. An empty level within 1.2 eV of the vacuum is left out.", "r²SCAN+rVV10": {"clean_slab_over_the_whole_zone": {"highest_filled": -8.31, "lowest_empty": -1.59}, "free_adsorbate": {"highest_filled": -6.62, "lowest_empty": -4.18}, "with_the_adsorbate_on_the_mesh": {"highest_filled": -7.37, "lowest_empty": -5.1, "shares_of_those_on_the_adsorbate": [0.87, 0.94]}}, "HSE06": {"clean_slab_over_the_whole_zone": {"highest_filled": -9.17, "lowest_empty": -1.4}, "free_adsorbate": {"highest_filled": -7.81, "lowest_empty": -3.54}, "with_the_adsorbate_on_the_mesh": {"highest_filled": -8.47, "lowest_empty": -4.38, "shares_of_those_on_the_adsorbate": [0.86, 0.94]}}}, "runs_below": "They are those on the slab with its adsorbate, and any that ran out of memory. The references' had like inputs, and are left out with their warnings. The first steps were stopped after six on purpose, which the DFT code can call a failure.", "run_times": ["search for poses with the learned potential PET-MAD-S 1.6.0 and D3 (115 atoms): 1,100 s on 16 vCPUs (AMD EPYC).", "r²SCAN+rVV10 first steps from several poses in the DFT code, 3 runs (115 atoms): 274 to 834 s each on 8 vCPUs (AMD EPYC, Intel Xeon).", "r²SCAN+rVV10 relaxation, 5 runs (115 atoms): 116 to 517 s each on 8 vCPUs (AMD EPYC, Intel Xeon).", "r²SCAN+rVV10 forces at displaced structures, for vibrations, in the DFT code (115 atoms): 1,684 s on 8 vCPUs (Intel Xeon).", "r²SCAN+rVV10 single point, 3 runs (115 atoms): 155 to 296 s each on 8 vCPUs (AMD EPYC).", "rev-vdW-DF2 and RPBE single points (115 atoms): 248 s on 8 vCPUs (AMD EPYC).", "HSE06 single point (115 atoms): 26 s on one H200.", "ωB97M-V single point (115 atoms): 44 s on one H200."]}